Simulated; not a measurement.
{"formula": "CaIrZn3", "space_group": "P4/nmm", "property": "relaxed structure and formation energy", "method": {"name": "r²SCAN", "program": "dft", "known_error": "On alloys and other crystals with few anions or none in our tests, it missed measured formation enthalpies by 0.05 eV per atom and volumes by 1.5% on average. Its competing phases and elements may have used one too. Put on one zero, their energies agreed within 0.13 meV per atom in nine of ten, but about one magnetic run in fifty ended in another state."}, "notes": ["A learned potential took the relaxation's first steps, and DFT finished it. No distortion of lower symmetry was looked for, except any that an order of spins or orbitals brings, so the crystal may be unstable against one.", "The values with spin–orbit coupling rest on a further run, with no atom moved. All the others leave it out.", "The hull is built from a list of measured and predicted phases of these elements, in the same method. Most of those were relaxed by a learned potential and then loosely by DFT, which in a few left the potential's cell as it was.", "In our tests the cohesive energies of 22 transition metals missed by 0.4 eV per atom on average, and a compound carries its elements' errors in proportion.", "The states at the Fermi level are averaged over about 0.1 eV.", "A label such as Zn1 counts that element's sites, in the structure's order.", "The formation energy is relative to fcc Ca, fcc Ir and hcp Zn.", "Our list of phases has no other structure of this formula, so none was compared."], "structure": {"origin_choice": 2, "cell": {"a": 6.128, "c": 5.12}, "sites": [["Ca", "2a", 0.75, 0.25, 0], ["Ir", "2c", 0.25, 0.25, 0.2792], ["Zn", "2c", 0.25, 0.25, 0.804], ["Zn", "4e", 0, 0, 0.5]], "relaxed_in": "r²SCAN", "before_relaxation": {"source": "a calculated one from the Open Quantum Materials Database", "space_group": "P4/nmm", "origin_choice": 2, "cell": {"a": 6.192, "c": 5.148}, "sites": [["Ca", "2a", 0.75, 0.25, 0], ["Ir", "2c", 0.25, 0.25, 0.2783], ["Zn", "2c", 0.25, 0.25, 0.8033], ["Zn", "4e", 0, 0, 0.5]]}}, "values": {"formation_energy_eV_per_atom": -0.363, "energy_above_hull_meV_per_atom": 39, "cohesive_energy_eV_per_atom": 3.09, "band_gap_eV": 0.0, "states_at_fermi_level_per_eV_per_atom": 0.42, "unenhanced_sommerfeld_coefficient_mJ_per_K2_per_mol_of_atoms": 0.98, "density_g_per_cm3": 7.4, "volume_Å3_per_atom": 19.23, "magnetic_order": "none", "formation_energy_with_spin_orbit_eV_per_atom": -0.36, "band_gap_with_spin_orbit_eV": 0.0, "states_at_fermi_level_with_spin_orbit_per_eV_per_atom": 0.39, "dimensions_of_bonding": 3, "is_polar": false, "nearest_neighbours_Å": {"Ir–Zn": 2.43, "Ca–Zn": 3.22}, "neighbours": {"Ca": "12 Zn (4 at 3.22 and 8 at 3.35 Å) and 4 Ir at 3.38 Å", "Ir": "6 Zn (1 at 2.43, 4 at 2.44 and 1 at 2.69 Å) and 4 Ca at 3.38 Å", "Zn1": "2 Ir at 2.43 and 2.69 Å, 4 Zn at 2.67 Å and 4 Ca at 3.22 Å", "Zn2": "2 Ir at 2.44 Å, 6 Zn (2 at 2.67 and 4 at 3.06 Å) and 4 Ca at 3.35 Å"}, "lowest_mixture_of_other_formulas": [{"formula": "CaIrZn2", "space_group": "Pnma", "share_of_atoms": 0.444, "formation_energy_eV_per_atom": -0.457, "structure_is_by_analogy": true}, {"formula": "Ca2Ir3Zn14", "space_group": "R-3m", "share_of_atoms": 0.422, "formation_energy_eV_per_atom": -0.333, "structure_is_from": "our own calculations"}, {"formula": "Ca2IrZn3", "space_group": "P6_3/mmc", "share_of_atoms": 0.133, "formation_energy_eV_per_atom": -0.436, "structure_is_from": "Alexandria"}], "energy_above_that_mixture_meV_per_atom": 39}, "notes_on_the_results": {"notes": ["The relaxed crystal is itself among the listed phases, one from OQMD.", "No lower state came from starting with parallel spins."]}, "run_times": {"relaxation_and_ground_state": ["The learned potential PET-MAD, first guess at the structure, which DFT may not use (10 atoms): 16 s on 4 vCPUs (AMD EPYC).", "r²SCAN single point, 5 runs (10 atoms): from 10 s (160 k-points, light settings) to 19 s (448 k-points) on 4 vCPUs (AMD EPYC), summing to 79 s.", "r²SCAN relaxation (10 atoms, 180 k-points, 5 steps): 29 s on 4 vCPUs (AMD EPYC).", "r²SCAN relaxation (10 atoms, 448 k-points, 5 steps): 13 s on 16 vCPUs (AMD EPYC).", "r²SCAN single point with band energies (10 atoms, 250 k-points, bands at 138 k-points): 14 s on 16 vCPUs (AMD EPYC).", "r²SCAN single point with density of states (10 atoms, 108 k-points, 864-point k-mesh for the density of states): 30 s on 4 vCPUs (AMD EPYC).", "r²SCAN+SOC single point with density of states (10 atoms, 108 k-points, 864-point k-mesh for the density of states): 17 s on 16 vCPUs (AMD EPYC).", "Together these used 22 vCPU-minutes."]}}